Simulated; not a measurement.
{"material": "amorphous Al₅₀B₅₀ oxide", "family": "silicate glasses and oxynitrides", "design": {"base": "Al", "second": "B", "second_percent": 50, "third": null, "third_percent": 0, "fourth": null, "fourth_percent": 0, "nitrogen": 0}, "nominal_atomic_percent": {"Al": 20.0, "B": 20.0, "O": 60.0}, "method": "One cell of this glass, which learned potentials quenched from the melt and DFT then relaxed. One cell's values scatter about the glass's. Springs kept the hot anions from pairing. So fast a quench leaves more disorder than a real glass has, and the composition may really crystallise or unmix. VASP then calculated the cells in r²SCAN+rVV10 at one k-point, without spin. A learned potential proposes how the ions follow a strain or a field, and directions in which it slides are pinned. That can leave one cell's modulus a fifth too high. The moduli are Voigt's averages, an upper bound. Neighbours are counted within 1.32 times the cation's usual distance to its three nearest anions, and their means are over the cations. The mean bond length averages each kind of bond's median. The formation energy is from the elements' crystals and molecules, with no correction. The electrons' responses are plain r²SCAN's. The spectrum is of independent electrons on a finer mesh, with the empty bands raised by HSE06's shift. Tauc's line is fitted where α is 30,000 to 200,000 per cm, and no gap is given where it ends well below the cells' lowest transitions. The index is at 633 nm, from ε∞ in a finite field, with that spectrum's dispersion.", "check_against_measurements": {"summary": "Against measurements on dense films and bulk glasses of oxides and oxynitrides, this method's mean error, and its root-mean-square error in a change, were: density 1% low and 5% (45 cases); Young's modulus 18% low and 21% (29 cases); index 1% high and 3% (34 cases); dielectric constant κ 3% low and 37% (76 cases); Tauc gap 13% low and 23% (31 cases, and 1 with no value). Over amorphous materials of all sorts, they were 1% high and 2% for 50 bond lengths, and 1% high and 13% for 53 coordination numbers. No formation energy or thermal conductivity was compared.", "properties": {"density": {"bar": "met", "least_change_taken_as_resolved": "12%"}, "Young's modulus": {"bar": "missed, with an error in a change of 21% (23% among films), against a bar of 11% and 64% for predicting no change", "least_change_taken_as_resolved": "26%"}, "refractive index": {"bar": "missed, with an error in a change of 4.1% among films, against a bar of 3.5% and 19% for predicting no change", "least_change_taken_as_resolved": "7%"}, "dielectric constant κ": {"bar": "missed, with an error in a change of 37% (45% among films), against a bar of 15% and 90% for predicting no change", "least_change_taken_as_resolved": "45%"}, "Tauc gap": {"bar": "missed, with an error in a change of 23%, against a bar of 9% and 39% for predicting no change", "least_change_taken_as_resolved": "26%"}, "mean bond length": {"bar": "missed, with an error in a change of 2.7% among films, against a bar of 2% and 22% for predicting no change", "least_change_taken_as_resolved": "4%"}, "mean coordination number": {"bar": "missed, with an error in a change of 13% (15% among films), against a bar of 10% and 69% for predicting no change", "least_change_taken_as_resolved": "17%"}}}, "atoms_in_the_cell": {"Al": 20, "B": 20, "O": 60}, "density_g_per_cm3": 2.521, "mean_coordination": 3.775, "mean_bond_length_angstrom": 1.625, "formation_energy_ev_per_atom": -2.853, "failures": ["It gave no elastic constants. They came out unstable, which this method's noise can cause."], "structure_from_the_learned_potential": {"cubic_cell_side_angstrom": 10.421, "positions_angstrom": {"Al": [[7.613, 9.909, 10.011], [7.899, 8.826, 2.621], [2.277, 4.231, 2.494], [4.009, 0.319, 5.683], [9.762, 1.592, 8.751], [6.924, 5.701, 2.557], [3.845, 4.97, 8.311], [0.01, 2.409, 1.267], [2.83, 1.17, 1.037], [5.364, 2.068, 7.285], [1.011, 6.118, 8.156], [5.69, 1.572, 10.237], [5.665, 0.09, 2.366], [6.417, 9.279, 7.056], [0.037, 9.998, 0.656], [1.086, 0.37, 4.751], [9.49, 4.893, 5.899], [8.538, 5.351, 9.002], [2.133, 5.399, 5.413], [1.034, 4.068, 9.928]], "B": [[3.414, 2.392, 9.347], [8.2, 7.37, 0.71], [1.446, 8.824, 8.98], [5.341, 6.152, 0.249], [5.168, 6.629, 6.602], [3.859, 3.302, 5.23], [7.36, 2.879, 8.298], [9.571, 7.323, 4.258], [1.626, 0.283, 7.464], [7.043, 4.714, 6.505], [7.687, 3.496, 4.161], [0.767, 3.163, 4.581], [8.201, 1.392, 3.075], [6.487, 4.11, 0.131], [3.342, 9.459, 3.083], [5.189, 7.627, 2.292], [3.151, 6.752, 3.214], [8.773, 9.515, 5.233], [4.312, 2.601, 2.922], [0.622, 8.841, 3.132]], "O": [[5.23, 0.261, 6.934], [3.935, 6.209, 7.096], [6.961, 9.215, 8.655], [10.22, 3.343, 5.458], [6.492, 1.767, 8.714], [5.739, 3.112, 0.543], [0.938, 3.947, 1.364], [7.558, 0.162, 2.969], [10.114, 9.32, 2.272], [6.501, 3.515, 7.275], [2.152, 9.912, 8.426], [3.693, 10.275, 1.905], [5.492, 7.927, 6.512], [0.738, 5.607, 6.499], [6.05, 5.624, 6.215], [5.298, 1.741, 2.882], [4.905, 5.552, 9.56], [1.043, 8.875, 10.267], [9.982, 10.11, 5.109], [7.428, 4.013, 9.524], [5.561, 6.552, 3.111], [1.226, 1.962, 4.105], [10.261, 5.256, 9.183], [1.795, 9.596, 3.469], [5.086, 7.314, 0.85], [3.97, 1.26, 9.983], [7.851, 2.147, 4.159], [0.583, 1.09, 7.632], [2.873, 6.656, 4.514], [3.68, 8.033, 2.742], [9.254, 6.143, 4.691], [8.227, 8.76, 0.779], [2.25, 0.263, 6.152], [7.515, 4.185, 3.028], [3.125, 4.062, 6.031], [4.1, 9.985, 4.164], [9.114, 1.794, 2.166], [1.426, 4.311, 4.062], [2.938, 5.806, 2.262], [6.373, 5.312, 0.863], [8.595, 2.52, 7.91], [0.397, 7.682, 3.8], [8.122, 6.946, 2.047], [4.084, 3.587, 3.896], [1.167, 7.803, 8.162], [6.05, 8.778, 2.521], [7.793, 9.766, 6.058], [7.777, 4.158, 5.373], [8.272, 5.283, 7.261], [8.573, 8.382, 4.274], [2.28, 2.735, 9.91], [10.179, 2.769, 9.983], [4.105, 3.032, 8.344], [9.244, 0.284, 9.898], [4.412, 2.127, 5.728], [2.219, 5.09, 8.947], [1.085, 0.965, 1.132], [8.199, 6.705, 10.004], [6.387, 0.282, 0.659], [3.238, 2.671, 2.018]]}}, "structure_relaxed_by_dft": {"cubic_cell_side_angstrom": 10.417, "positions_angstrom": {"Al": [[7.61, 9.897, 10.01], [7.882, 8.815, 2.626], [2.272, 4.234, 2.486], [4.016, 0.323, 5.681], [9.75, 1.586, 8.748], [6.916, 5.696, 2.576], [3.852, 4.961, 8.299], [10.41, 2.412, 1.271], [2.814, 1.186, 1.03], [5.362, 2.074, 7.283], [1.031, 6.113, 8.156], [5.692, 1.57, 10.237], [5.655, 0.089, 2.366], [6.414, 9.288, 7.052], [0.041, 10.005, 0.661], [1.088, 0.369, 4.755], [9.486, 4.899, 5.903], [8.549, 5.348, 8.997], [2.125, 5.409, 5.407], [1.031, 4.054, 9.916]], "B": [[3.404, 2.384, 9.339], [8.205, 7.356, 0.719], [1.494, 8.827, 8.997], [5.337, 6.147, 0.245], [5.166, 6.644, 6.586], [3.862, 3.312, 5.227], [7.36, 2.894, 8.304], [9.562, 7.304, 4.237], [1.642, 0.277, 7.466], [7.038, 4.724, 6.499], [7.674, 3.482, 4.172], [0.766, 3.164, 4.589], [8.192, 1.382, 3.082], [6.491, 4.113, 0.141], [3.337, 9.467, 3.077], [5.169, 7.626, 2.283], [3.141, 6.76, 3.214], [8.771, 9.509, 5.232], [4.323, 2.61, 2.916], [0.617, 8.838, 3.124]], "O": [[5.235, 0.271, 6.932], [3.945, 6.214, 7.099], [6.961, 9.208, 8.65], [10.224, 3.349, 5.479], [6.485, 1.778, 8.715], [5.742, 3.111, 0.544], [0.935, 3.944, 1.361], [7.551, 0.151, 2.977], [10.103, 9.314, 2.262], [6.487, 3.534, 7.282], [2.206, 9.904, 8.412], [3.685, 10.289, 1.898], [5.494, 7.944, 6.487], [0.733, 5.621, 6.495], [6.051, 5.636, 6.191], [5.308, 1.744, 2.874], [4.913, 5.529, 9.553], [1.081, 8.909, 10.281], [9.987, 10.091, 5.101], [7.436, 4.016, 9.524], [5.539, 6.544, 3.105], [1.212, 1.959, 4.1], [10.27, 5.245, 9.171], [1.788, 9.596, 3.468], [5.067, 7.311, 0.837], [3.975, 1.264, 9.99], [7.85, 2.132, 4.176], [0.585, 1.064, 7.656], [2.859, 6.674, 4.517], [3.669, 8.04, 2.731], [9.249, 6.119, 4.668], [8.201, 8.746, 0.784], [2.258, 0.272, 6.147], [7.474, 4.163, 3.034], [3.124, 4.078, 6.023], [4.103, 9.991, 4.159], [9.095, 1.799, 2.166], [1.429, 4.312, 4.061], [2.934, 5.807, 2.265], [6.375, 5.315, 0.873], [8.59, 2.518, 7.9], [0.391, 7.666, 3.776], [8.119, 6.934, 2.062], [4.096, 3.596, 3.893], [1.207, 7.792, 8.195], [6.036, 8.772, 2.516], [7.785, 9.768, 6.053], [7.775, 4.152, 5.377], [8.269, 5.29, 7.261], [8.566, 8.37, 4.271], [2.264, 2.706, 9.908], [10.165, 2.763, 9.98], [4.091, 3.026, 8.333], [9.237, 0.277, 9.902], [4.404, 2.13, 5.727], [2.224, 5.058, 8.933], [1.072, 0.976, 1.149], [8.215, 6.684, 10.014], [6.394, 0.282, 0.662], [3.241, 2.683, 2.013]]}}, "run_times": ["melt and quench on the learned potential PET-MAD-S 1.6, 4 runs (100 atoms): 7,125 to 7,289 s each on 4 vCPUs (AMD EPYC).", "r²SCAN+rVV10 relaxation in VASP, 6 runs (100 atoms): 198 to 634 s each on 16 vCPUs (AMD EPYC, Intel Xeon).", "r²SCAN response to a field in VASP, 4 runs (100 atoms): 529 to 876 s each on 16 vCPUs (AMD EPYC, Intel Xeon).", "r²SCAN+rVV10 force constants in VASP, 4 runs (100 atoms): 383 to 854 s each on 16 vCPUs (AMD EPYC, Intel Xeon).", "r²SCAN+rVV10 elastic constants in VASP, 5 runs (100 atoms): 502 to 876 s each on 16 vCPUs (AMD EPYC, Intel Xeon).", "HSE06 levels in VASP, 4 runs (100 atoms): 110 to 134 s each on 16 vCPUs (AMD EPYC, Intel Xeon).", "r²SCAN optical spectrum in VASP, 4 runs (100 atoms): 277 to 519 s each on 16 vCPUs (AMD EPYC, Intel Xeon).", "melt and quench on the learned potential PET-MAD-S 1.6 (with VASP's single points, to correct its pressure), 2 runs (100 atoms): 4,114 to 4,226 s each on 4 vCPUs (Intel Xeon).", "r²SCAN response to a field in VASP (again, by damped steps, as the Born charges had missed their sum rule) (100 atoms): 1,241 s on 16 vCPUs (AMD EPYC).", "r²SCAN+rVV10 elastic constants in VASP, with no result: 786 s on 16 vCPUs (AMD EPYC)."]}